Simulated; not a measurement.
{"material": "Ir(111) on BeO(10−10) (wurtzite structure)", "family": "metal films on oxides and halides", "design": {"metal": "Ir(111)", "substrate": "BeO(10-10)"}, "interface": "Ir(111) on BeO(10−10) (wurtzite structure)", "metal_structure": "fcc", "model": "A clean film on a clean face, at 0 K. It is strained to a common cell with at least six of its atoms to a layer, and never to a smaller one or a multiple of that, even where the two lattices match, so it usually meets the face at many different sites. The work of adhesion is the work to part them, or twice the metal's surface energy if that is less. The contact angle follows from it by the Young–Dupré equation.", "method": "r²SCAN+rVV10 with PAW at 450 eV, in the DFT code. The learned potential PET-MAD searched for the face's reconstruction and the film's placing, and DFT relaxed the lowest that it found, with the ceramic's lower half held and the film's outer layers rigid. There is no dipole correction. Each material's crystal and surface energy, and an insulator's band edges, were calculated once beforehand, and aren't among this design's timed runs.", "check_against_measurements": {"summary": "The work of adhesion was compared with published wetting, mostly read at second hand (Harding 1970, Ogino 1973, Li 1992, Gladkikh 2015, and others). Nearly all is of liquid drops, whose works were divided by 0.78, the median ratio of the liquids' measured tensions to the calculated surface energies. On 46 pairs, changes were 0.73 J/m² off, against 0.84 for predicting none, but changes of substrate alone were no better than predicting none, and Fe, Co and Ni on silica came out about 1 J/m² too low. So the least change is supported only for a change of metal. A single contact angle, fitted to all pairs, does better, at 0.60. Pairs that reacted in the laboratory were left out, though some are allowed here, such as Ti on MgO. The angle was not scored, and the height and the barrier are unchecked. Three pairs that were found later, on Y₂O₃ and BaTiO₃, were missed by 0.4 to 0.6 J/m², and leave those figures nearly as they are. Only 16 of the listed crystals were compared, so the rest are unchecked, as are films of Sb, Bi and compounds.", "properties": {"work of adhesion": {"bar": "missed, with an error in a change of 0.73 J/m² where at most 0.45 was allowed, and 73% of signs right where 80% were needed", "least_change_taken_as_resolved": "0.8 J/m²"}}, "failed": {"a work of adhesion's change between two substrates": "an error in a change of 0.68 J/m², against a bar of 0.45 and 0.60 for predicting no change"}}, "known_limit": "The work to part is the strained film's, while the metal's surface energy is the unstrained one. The contact angle, the cap on the work of adhesion and any interface energy therefore mix the two, and may be biased where the strain changes the film's area by over 5%, as it does in this cell. The size of that bias wasn't calculated.", "work_of_adhesion_J_per_m2": 0.67, "work_to_part_J_per_m2": 0.67, "work_to_part_before_sides_relax_J_per_m2": 1.01, "work_to_part_by_PET_MAD_J_per_m2": 0.38, "given_back_as_sides_relax_J_per_m2": {"film": 0.07, "ceramic": 0.26}, "contact_angle_degrees": 140, "metal_surface_energy_J_per_m2": 2.91, "ceramic_surface_energy_mean_of_both_faces_J_per_m2": 1.71, "first_layer_above_highest_ceramic_atom_angstrom": 2.43, "first_layer_to_nearest_ceramic_atom": {"Ir–Be": {"least_angstrom": 2.69, "mean_angstrom": 2.97, "film_atoms": 10, "film_atoms_near_the_least": 5, "near_means_within_angstrom": 0.35}, "Ir–O": {"least_angstrom": 2.3, "mean_angstrom": 2.94, "film_atoms": 10, "film_atoms_near_the_least": 2, "near_means_within_angstrom": 0.35}}, "in_the_top_angstrom_of_a_cell_of_the_bare_face": "2 O and 2 Be", "area_angstrom2": 58.6, "film_principal_strains": [-0.0144, -0.066], "angle_as_laid_between_film_shortest_in_plane_bond_and_face_shortest_repeat_degrees": 19.8, "k_mesh": [4, 3, 1], "electron_barrier_with_HSE06_edges_eV": 5.96, "ceramic_HSE06_gap_on_its_mesh_eV": 9.63, "barrier_range_over_the_middle_atoms_eV": 0.58, "barrier_definition": "The bulk's HSE06 conduction edge, lined up on the electrostatic potential at the slab's middle atoms, less the slab's r²SCAN+rVV10 Fermi level. The range is the span of those atoms' line-ups. That span is between single sites of a thin, relaxed slab, and isn't the mean's error. In 173 test designs the innermost atoms alone moved the mean by at most about 0.25 eV.", "bulk_HSE06_and_r2SCAN_edges_seconds_on_16_CPUs": 11, "structure_relaxed_by_PET_MAD": {"cell_angstrom": [[-5.373, 4.362, 0.0], [-2.687, -8.725, 0.0], [0.0, 0.0, 28.294]], "elements": ["Be", "Be", "Be", "Be", "Be", "O", "O", "O", "O", "O", "Be", "Be", "Be", "Be", "Be", "O", "O", "O", "O", "O", "Be", "Be", "Be", "Be", "Be", "O", "O", "O", "O", "O", "Be", "Be", "Be", "Be", "Be", "O", "O", "O", "O", "O", "Be", "Be", "Be", "Be", "Be", "O", "O", "O", "O", "O", "Be", "Be", "Be", "Be", "Be", "O", "O", "O", "O", "O", "Be", "Be", "Be", "Be", "Be", "O", "O", "O", "O", "O", "Be", "Be", "Be", "Be", "Be", "O", "O", "O", "O", "O", "Ir", "Ir", "Ir", "Ir", "Ir", "Ir", "Ir", "Ir", "Ir", "Ir", "Ir", "Ir", "Ir", "Ir", "Ir", "Ir", "Ir", "Ir", "Ir", "Ir", "Ir", "Ir", "Ir", "Ir", "Ir", "Ir", "Ir", "Ir", "Ir", "Ir", "Ir", "Ir", "Ir", "Ir", "Ir", "Ir", "Ir", "Ir", "Ir", "Ir"], "positions_angstrom": [[-2.687, -5.204, 5.75], [-2.687, -0.842, 5.75], [-5.374, -0.842, 5.75], [-5.374, 3.52, 5.75], [-5.374, -5.204, 5.75], [-2.688, -2.309, 5.5], [-2.688, 2.053, 5.5], [-5.374, 2.053, 5.5], [-2.688, -6.672, 5.5], [-5.374, -2.309, 5.5], [-4.031, -2.868, 6.079], [-4.031, 1.495, 6.079], [-1.344, -2.868, 6.079], [-4.031, -7.23, 6.079], [-6.717, -2.868, 6.079], [-4.031, -0.152, 6.15], [-6.718, -4.514, 6.15], [-1.344, -0.152, 6.15], [-4.031, -4.514, 6.15], [-6.718, -0.152, 6.15], [-4.03, -4.317, 7.84], [-4.03, 0.046, 7.84], [-1.344, -4.317, 7.84], [-1.344, 0.046, 7.84], [-6.717, -4.317, 7.84], [-4.03, -2.709, 7.819], [-4.03, 1.653, 7.819], [-1.344, -2.709, 7.819], [-4.03, -7.072, 7.819], [-6.717, -2.709, 7.819], [-2.687, -2.176, 8.544], [-5.373, -6.539, 8.544], [-5.373, 2.186, 8.544], [-2.687, -6.539, 8.544], [-5.373, -2.176, 8.544], [-2.687, -0.528, 8.544], [-5.373, -4.891, 8.544], [-5.373, 3.834, 8.544], [-2.687, -4.891, 8.544], [-5.373, -0.528, 8.544], [-2.689, -4.358, 10.131], [-2.687, 0.016, 10.123], [-5.376, 0.017, 10.127], [-2.684, -8.716, 10.124], [-5.371, -4.36, 10.124], [-2.692, -2.715, 10.145], [-2.684, 1.643, 10.13], [-5.376, 1.647, 10.134], [-2.684, -7.078, 10.15], [-5.372, -2.713, 10.148], [-4.031, -2.148, 10.835], [-4.024, 2.206, 10.829], [-1.344, -2.153, 10.828], [-4.038, -6.518, 10.842], [-6.715, -2.142, 10.835], [-4.03, -0.521, 10.88], [-6.716, -4.902, 10.83], [-1.353, -0.53, 10.849], [-4.029, -4.905, 10.844], [-6.706, -0.525, 10.866], [-4.032, -5.042, 12.546], [-4.038, -0.676, 12.538], [-6.75, -0.667, 12.558], [-1.307, -0.681, 12.514], [-6.71, -5.043, 12.516], [-4.04, -2.296, 12.549], [-4.022, 2.027, 12.499], [-1.347, -2.312, 12.521], [-4.039, -6.688, 12.552], [-6.716, -2.298, 12.55], [-2.691, -2.971, 13.017], [-2.697, 1.456, 13.181], [-5.369, 1.466, 13.078], [-2.687, -7.35, 12.986], [-5.379, -2.986, 13.001], [-2.667, -0.146, 13.218], [-5.379, -4.478, 13.122], [-5.362, 4.244, 13.112], [-2.7, -4.464, 13.14], [-5.384, -0.087, 13.224], [-10.762, -4.729, 15.323], [-8.397, -5.676, 16.087], [-11.366, -2.076, 15.596], [-10.253, -7.412, 16.095], [-13.251, -3.933, 15.329], [-12.197, -9.137, 16.168], [-9.727, -9.982, 16.141], [-12.624, -6.44, 16.093], [-11.673, -11.757, 16.149], [-14.57, -8.212, 16.114], [-11.791, -3.697, 17.58], [-9.408, -4.468, 18.377], [-12.338, -1.012, 18.351], [-11.222, -6.223, 18.357], [-8.782, -7.125, 18.331], [-13.126, -7.987, 18.354], [-10.71, -8.866, 18.349], [-13.618, -5.33, 18.381], [-12.643, -10.644, 18.386], [-10.154, -11.467, 18.357], [-12.743, -2.452, 20.58], [-10.325, -3.324, 20.58], [-7.907, -4.197, 20.58], [-12.206, -5.069, 20.58], [-9.788, -5.942, 20.58], [-14.087, -6.814, 20.58], [-11.669, -7.687, 20.58], [-9.251, -8.559, 20.58], [-13.549, -9.432, 20.58], [-11.131, -10.304, 20.58], [-10.773, -4.778, 22.794], [-8.355, -5.651, 22.794], [-11.31, -2.161, 22.794], [-10.236, -7.396, 22.794], [-13.191, -3.906, 22.794], [-12.116, -9.141, 22.794], [-9.698, -10.013, 22.794], [-12.654, -6.523, 22.794], [-11.579, -11.758, 22.794], [-14.534, -8.268, 22.794]]}, "structure_relaxed_by_DFT": {"cell_angstrom": [[-5.373, 4.362, 0.0], [-2.687, -8.725, 0.0], [0.0, 0.0, 28.294]], "elements": ["Be", "Be", "Be", "Be", "Be", "O", "O", "O", "O", "O", "Be", "Be", "Be", "Be", "Be", "O", "O", "O", "O", "O", "Be", "Be", "Be", "Be", "Be", "O", "O", "O", "O", "O", "Be", "Be", "Be", "Be", "Be", "O", "O", "O", "O", "O", "Be", "Be", "Be", "Be", "Be", "O", "O", "O", "O", "O", "Be", "Be", "Be", "Be", "Be", "O", "O", "O", "O", "O", "Be", "Be", "Be", "Be", "Be", "O", "O", "O", "O", "O", "Be", "Be", "Be", "Be", "Be", "O", "O", "O", "O", "O", "Ir", "Ir", "Ir", "Ir", "Ir", "Ir", "Ir", "Ir", "Ir", "Ir", "Ir", "Ir", "Ir", "Ir", "Ir", "Ir", "Ir", "Ir", "Ir", "Ir", "Ir", "Ir", "Ir", "Ir", "Ir", "Ir", "Ir", "Ir", "Ir", "Ir", "Ir", "Ir", "Ir", "Ir", "Ir", "Ir", "Ir", "Ir", "Ir", "Ir"], "positions_angstrom": [[-2.687, -5.204, 5.75], [-2.687, -0.842, 5.75], [-5.374, -0.842, 5.75], [-5.374, 3.52, 5.75], [-5.374, -5.204, 5.75], [-2.688, -2.309, 5.5], [-2.688, 2.053, 5.5], [-5.374, 2.053, 5.5], [-2.688, -6.672, 5.5], [-5.374, -2.309, 5.5], [-4.031, -2.868, 6.079], [-4.031, 1.495, 6.079], [-1.344, -2.868, 6.079], [-4.031, -7.23, 6.079], [-6.717, -2.868, 6.079], [-4.031, -0.152, 6.15], [-6.718, -4.514, 6.15], [-1.344, -0.152, 6.15], [-4.031, -4.514, 6.15], [-6.718, -0.152, 6.15], [-4.03, -4.317, 7.84], [-4.03, 0.046, 7.84], [-1.344, -4.317, 7.84], [-1.344, 0.046, 7.84], [-6.717, -4.317, 7.84], [-4.03, -2.709, 7.819], [-4.03, 1.653, 7.819], [-1.344, -2.709, 7.819], [-4.03, -7.072, 7.819], [-6.717, -2.709, 7.819], [-2.687, -2.176, 8.544], [-5.373, -6.539, 8.544], [-5.373, 2.186, 8.544], [-2.687, -6.539, 8.544], [-5.373, -2.176, 8.544], [-2.687, -0.528, 8.544], [-5.373, -4.891, 8.544], [-5.373, 3.834, 8.544], [-2.687, -4.891, 8.544], [-5.373, -0.528, 8.544], [-2.684, -4.355, 10.136], [-2.691, 0.014, 10.131], [-5.37, 0.016, 10.134], [-2.688, -8.718, 10.132], [-5.37, -4.357, 10.126], [-2.693, -2.71, 10.141], [-2.686, 1.643, 10.123], [-5.377, 1.652, 10.132], [-2.68, -7.078, 10.14], [-5.369, -2.71, 10.142], [-4.033, -2.146, 10.852], [-4.022, 2.196, 10.831], [-1.348, -2.153, 10.836], [-4.034, -6.534, 10.838], [-6.712, -2.151, 10.847], [-4.029, -0.51, 10.883], [-6.716, -4.907, 10.819], [-1.361, -0.524, 10.85], [-4.027, -4.91, 10.822], [-6.699, -0.523, 10.854], [-4.033, -5.039, 12.502], [-4.033, -0.661, 12.579], [-6.72, -0.654, 12.552], [-1.338, -0.671, 12.536], [-6.704, -5.039, 12.498], [-4.038, -2.288, 12.531], [-4.011, 2.029, 12.503], [-1.346, -2.308, 12.507], [-4.039, -6.697, 12.515], [-6.712, -2.294, 12.532], [-2.696, -2.947, 13.048], [-2.681, 1.44, 13.173], [-5.368, 1.469, 13.062], [-2.684, -7.324, 13.035], [-5.374, -2.953, 13.061], [-2.683, -0.14, 13.27], [-5.371, -4.465, 13.074], [-5.362, 4.244, 13.076], [-2.696, -4.46, 13.076], [-5.367, -0.059, 13.232], [-10.825, -4.859, 15.536], [-8.405, -5.744, 15.727], [-11.369, -2.243, 15.702], [-10.31, -7.487, 15.723], [-13.277, -4.022, 15.567], [-12.189, -9.229, 15.755], [-9.77, -10.111, 15.76], [-12.717, -6.613, 15.729], [-11.643, -11.831, 15.747], [-14.599, -8.357, 15.75], [-11.802, -3.704, 17.885], [-9.377, -4.569, 17.951], [-12.334, -1.078, 17.966], [-11.251, -6.296, 17.905], [-8.837, -7.186, 17.91], [-13.133, -8.05, 17.969], [-10.717, -8.928, 17.97], [-13.673, -5.437, 17.957], [-12.611, -10.678, 17.956], [-10.186, -11.55, 17.956], [-12.757, -2.531, 20.188], [-10.339, -3.404, 20.188], [-7.921, -4.276, 20.188], [-12.22, -5.149, 20.188], [-9.802, -6.021, 20.188], [-14.1, -6.894, 20.188], [-11.682, -7.766, 20.188], [-9.264, -8.639, 20.188], [-13.563, -9.511, 20.188], [-11.145, -10.384, 20.188], [-10.787, -4.858, 22.401], [-8.369, -5.73, 22.401], [-11.324, -2.24, 22.401], [-10.249, -7.475, 22.401], [-13.205, -3.985, 22.401], [-12.13, -9.22, 22.401], [-9.712, -10.093, 22.401], [-12.667, -6.603, 22.401], [-11.593, -11.838, 22.401], [-14.548, -8.348, 22.401]]}, "run_times": ["search of a film's placings with PET-MAD (120 atoms): 123 s on 16 vCPUs (Intel Xeon).", "r²SCAN+rVV10 relaxation of a slab, 5 runs (40 to 120 atoms): 50 to 696 s each on 16 vCPUs (AMD EPYC, Intel Xeon).", "r²SCAN+rVV10 levels of a slab (120 atoms): 108 s on 16 vCPUs (AMD EPYC)."]}